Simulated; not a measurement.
{"formula": "C14H16N2O6S2", "space_group": "P2_1/c", "property": "spin–orbit splittings at the band edges", "method": {"name": "r²SCAN with spin–orbit coupling", "program": "dft", "known_error": "In our tests on 11 semiconductors with no atom heavier than tellurium, r²SCAN's split-off energies were typically 5% under the measured ones (in Carrier and Wei, arXiv:cond-mat/0403409), while its gaps are usually too narrow, and its spin splittings have had only one test against measurement (Sakano et al., arXiv:1205.3005)."}, "notes": ["The bands, and so the gap, were made self-consistent with spin–orbit coupling, with no atom moved.", "The crystal has an inversion, which with time reversal keeps every level twofold, so no band's spins are split.", "Coordinates of k are in the reciprocal axes of the conventional cell.", "The remaining notes are on the crystal's structure and ground state.", "In a crystal of molecules, the gap in r²SCAN+rVV10 was typically 35 to 45% narrower than by G₀W₀ in our tests."], "values": {"r²SCAN_gap_without_the_coupling_eV": 2.09, "r²SCAN_gap_with_the_coupling_eV": 2.09, "valence_top_at": "Γ", "conduction_bottom_at": "near k = (0.33, 0.5, −0.5)", "valence_spin_splitting_meV": 0, "valence_spin_splitting_coefficient_α_eV_Å": 0, "conduction_spin_splitting_meV": 0, "conduction_spin_splitting_coefficient_α_eV_Å": 0}, "structure": {"cell": {"a": 12.215, "b": 5.24, "c": 13.694, "beta": 115.87}, "sites": [["C", "4e", 0.0383, 0.0765, 0.4251], ["C", "4e", 0.0522, 0.7221, 0.0669], ["C", "4e", 0.0885, 0.6383, 0.9894], ["C", "4e", 0.1008, 0.1117, 0.3538], ["C", "4e", 0.1842, 0.7414, 0.9603], ["C", "4e", 0.2925, 0.1761, 0.6905], ["C", "4e", 0.4535, 0.1921, 0.9008], ["H", "4e", 0.0922, 0.6131, 0.6181], ["H", "4e", 0.2463, 0.6025, 0.8458], ["H", "4e", 0.2226, 0.1637, 0.7198], ["H", "4e", 0.2577, 0.2345, 0.1109], ["H", "4e", 0.3309, -0.0123, 0.6914], ["H", "4e", 0.374, 0.1642, 0.9166], ["H", "4e", 0.4862, 0.0083, 0.8871], ["H", "4e", 0.4739, 0.7082, 0.0325], ["O", "4e", 0.084, 0.2234, 0.7867], ["O", "4e", 0.2496, 0.5746, 0.4985], ["O", "4e", 0.3512, 0.6179, 0.7958], ["N", "4e", 0.1864, 0.5821, 0.8809], ["S", "4e", 0.4117, 0.1216, 0.2803]], "relaxed_in": "r²SCAN+rVV10", "starting_structure": "a measured one from the Crystallography Open Database"}, "ground_state": {"method": "r²SCAN+rVV10", "program": "dft", "energy_above_hull_meV_per_atom": 209, "magnetic_order": "none"}, "notes_on_the_results": {"notes": ["Without the coupling, neither edge is a threefold level that lies clear of the other bands, so no split-off energy is given.", "The remaining notes are on the crystal's structure and ground state.", "Its volume ends 5% smaller than in the measured structure from which it began. The calculation leaves out thermal and zero-point expansion."]}, "run_times": {"this_property": ["r²SCAN single point, 2 runs (80 atoms): 20 s (16 k-points) and 39 s (63 k-points) on 16 vCPUs (Intel Xeon).", "r²SCAN single point with band energies, 3 runs (80 atoms, 16 k-points): from 15 s (bands at 8 k-points) to 40 s (bands at 62 k-points) on 16 vCPUs (Intel Xeon), summing to 83 s.", "r²SCAN+SOC single point with band energies (80 atoms, 16 k-points, with a search for the band edges over many further k-points): 71 s on 16 vCPUs (Intel Xeon).", "Together these used 57 vCPU-minutes."]}}